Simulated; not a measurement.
{"material": "amorphous In₈₄Sn₁₁Al₅ oxide", "family": "amorphous oxide semiconductors", "design": {"base": "In", "second": "Sn", "second_percent": 11, "third": "Al", "third_percent": 5, "fourth": null, "fourth_percent": 0}, "nominal_atomic_percent": {"Al": 1.96, "In": 32.88, "O": 60.86, "Sn": 4.31}, "method": "One cell of this glass, which learned potentials quenched from the melt and DFT then relaxed. One cell's values scatter about the glass's. Springs kept the hot anions from pairing. So fast a quench leaves more disorder than a real glass has, and the composition may really crystallise or unmix. VASP then calculated the cells in r²SCAN+rVV10 at one k-point, without spin. A cell counts as relaxed if no force is over 0.15 eV/Å. A learned potential proposes how the ions follow a strain or a field, and directions in which it slides are pinned. That can leave one cell's modulus a fifth too high. The moduli are Voigt's averages, an upper bound. Neighbours are counted within 1.32 times the cation's usual distance to its three nearest anions, and their means are over the cations. The mean bond length averages each kind of bond's median. The formation energy is from the elements' crystals and molecules, whose runs had their own cutoff and k-meshes, with no correction. The electrons' responses are plain r²SCAN's. The spectrum is of independent electrons on a finer mesh, with the empty bands raised by HSE06's shift. Tauc's line is fitted where α is 30,000 to 200,000 per cm, and no gap is given where it ends well below the cells' lowest transitions. The index is at 633 nm, from ε∞ in a finite field, with that spectrum's dispersion.", "check_against_measurements": {"summary": "Against measurements on dense films and bulk glasses of oxides and oxynitrides, this method's mean error, and its root-mean-square error in a change, were: density 1% low and 5% (45 cases); Young's modulus 18% low and 21% (29 cases); index 1% high and 3% (34 cases); dielectric constant κ 3% low and 37% (76 cases); Tauc gap 13% low and 23% (31 cases, and 1 with no value). Over amorphous materials of all sorts, they were 1% high and 2% for 50 bond lengths, and 1% high and 13% for 53 coordination numbers. No formation energy or thermal conductivity was compared.", "properties": {"density": {"bar": "met", "least_change_taken_as_resolved": "12%"}, "Young's modulus": {"bar": "missed, with an error in a change of 21% (23% among films), against a bar of 11% and 64% for predicting no change", "least_change_taken_as_resolved": "26%"}, "refractive index": {"bar": "missed, with an error in a change of 4.1% among films, against a bar of 3.5% and 19% for predicting no change", "least_change_taken_as_resolved": "7%"}, "dielectric constant κ": {"bar": "missed, with an error in a change of 37% (45% among films), against a bar of 15% and 90% for predicting no change", "least_change_taken_as_resolved": "57%"}, "mean bond length": {"bar": "missed, with an error in a change of 2.7% among films, against a bar of 2% and 22% for predicting no change", "least_change_taken_as_resolved": "4%"}, "mean coordination number": {"bar": "missed, with an error in a change of 13% (15% among films), against a bar of 10% and 69% for predicting no change", "least_change_taken_as_resolved": "17%"}}}, "atoms_in_the_cell": {"Al": 2, "In": 32, "O": 59, "Sn": 4}, "density_g_per_cm3": 6.804, "youngs_modulus_gpa": 116.587, "mean_coordination": 5.737, "mean_bond_length_angstrom": 2.144, "formation_energy_ev_per_atom": -1.855, "bulk_modulus_gpa": 110.006, "shear_modulus_gpa": 44.049, "failures": [], "structure_from_the_learned_potential": {"cubic_cell_side_angstrom": 10.822, "positions_angstrom": {"Al": [[9.792, 9.58, 10.151], [9.776, 1.651, 10.354]], "In": [[4.335, 0.628, 1.178], [7.753, 3.036, 4.565], [2.349, 3.216, 2.37], [9.944, 6.008, 4.696], [1.779, 6.64, 1.626], [7.792, 1.121, 7.272], [6.786, 9.676, 10.755], [5.264, 10.328, 4.772], [7.862, 8.818, 7.418], [8.805, 4.54, 1.825], [4.324, 5.246, 4.554], [9.838, 3.702, 7.859], [0.743, 4.941, 10.276], [0.741, 7.394, 8.018], [6.622, 5.41, 7.145], [5.37, 6.462, 9.992], [4.711, 7.689, 2.309], [0.638, 10.495, 1.817], [0.29, 10.412, 7.514], [4.896, 0.189, 8.33], [8.588, 6.36, 9.741], [2.785, 8.805, 10.201], [1.637, 7.87, 4.607], [3.957, 8.067, 6.933], [1.702, 1.427, 10.127], [7.254, 3.295, 9.882], [10.683, 2.485, 4.899], [9.508, 7.842, 1.73], [9.391, 10.069, 4.546], [2.136, 4.644, 7.105], [8.199, 1.044, 1.931], [5.618, 4.274, 1.714]], "O": [[9.877, 8.751, 8.495], [3.849, 0.259, 3.286], [8.066, 4.624, 8.477], [5.918, 2.013, 7.831], [8.74, 2.742, 0.6], [5.879, 7.865, 0.612], [2.363, 6.658, 6.657], [10.451, 5.707, 8.585], [6.114, 3.994, 5.556], [1.257, 4.659, 1.48], [3.394, 1.757, 8.86], [0.305, 7.121, 3.077], [9.198, 10.537, 6.573], [7.216, 3.277, 2.621], [1.502, 1.95, 3.712], [7.119, 10.346, 8.65], [1.915, 9.199, 8.144], [4.739, 10.255, 10.234], [5.859, 8.68, 3.683], [2.383, 10.625, 0.504], [3.492, 3.799, 5.877], [8.684, 2.057, 8.902], [4.194, 5.13, 0.404], [0.205, 1.484, 0.947], [8.041, 5.855, 5.619], [3.025, 6.59, 3.563], [3.058, 9.23, 5.282], [0.341, 4.173, 6.209], [8.497, 8.321, 10.68], [5.354, 6.685, 5.86], [0.903, 0.91, 6.058], [0.127, 8.951, 0.542], [4.148, 7.765, 8.958], [7.152, 5.141, 0.274], [5.596, 2.636, 0.074], [8.462, 6.608, 3.069], [5.311, 4.687, 8.712], [5.425, 9.591, 6.787], [10.805, 0.281, 9.427], [9.207, 9.803, 2.537], [10.785, 7.576, 5.86], [0.148, 2.978, 9.584], [2.423, 4.373, 9.079], [5.767, 5.991, 3.136], [9.688, 4.111, 3.775], [3.107, 2.397, 0.641], [7.072, 7.129, 8.43], [6.351, 0.14, 1.603], [8.777, 0.11, 0.047], [9.843, 5.879, 0.579], [2.992, 8.254, 1.418], [1.565, 6.942, 10.192], [7.958, 8.645, 5.337], [4.192, 3.655, 3.155], [3.83, 0.856, 6.005], [6.478, 1.25, 5.252], [0.845, 9.956, 3.846], [9.085, 1.329, 3.853], [8.93, 2.647, 6.245]], "Sn": [[4.969, 2.456, 6.103], [4.05, 3.496, 9.864], [6.977, 7.133, 4.414], [2.327, 0.325, 4.7]]}}, "structure_relaxed_by_dft": {"cubic_cell_side_angstrom": 10.79, "positions_angstrom": {"Al": [[9.752, 9.548, 10.136], [9.748, 1.644, 10.318]], "In": [[4.312, 0.642, 1.188], [7.742, 3.028, 4.546], [2.321, 3.238, 2.352], [9.929, 5.973, 4.719], [1.64, 6.713, 1.587], [7.781, 1.115, 7.257], [6.743, 9.657, 10.738], [5.284, 10.289, 4.726], [7.79, 8.798, 7.376], [8.78, 4.546, 1.801], [4.282, 5.21, 4.544], [9.823, 3.688, 7.817], [0.767, 4.913, 10.235], [0.768, 7.387, 7.998], [6.607, 5.388, 7.123], [5.414, 6.423, 9.984], [4.635, 7.604, 2.307], [0.638, 10.481, 1.824], [0.29, 10.359, 7.489], [4.88, 0.18, 8.282], [8.623, 6.379, 9.668], [2.845, 8.785, 10.176], [1.634, 7.839, 4.61], [3.972, 8.037, 6.907], [1.706, 1.414, 10.078], [7.225, 3.302, 9.831], [10.661, 2.477, 4.861], [9.399, 7.842, 1.754], [9.377, 10.03, 4.538], [2.11, 4.635, 7.081], [8.161, 1.077, 1.928], [5.597, 4.218, 1.722]], "O": [[9.837, 8.685, 8.499], [3.844, 0.264, 3.284], [8.075, 4.63, 8.443], [5.912, 2.014, 7.812], [8.723, 2.762, 0.576], [5.808, 7.866, 0.628], [2.371, 6.64, 6.614], [10.473, 5.668, 8.527], [6.107, 3.981, 5.529], [1.243, 4.689, 1.477], [3.395, 1.753, 8.814], [0.244, 7.121, 3.117], [9.172, 10.488, 6.564], [7.204, 3.222, 2.599], [1.51, 1.933, 3.686], [7.094, 10.325, 8.641], [1.951, 9.195, 8.123], [4.707, 10.235, 10.197], [5.8, 8.612, 3.662], [2.369, 10.604, 0.506], [3.484, 3.776, 5.889], [8.668, 2.056, 8.871], [4.195, 5.104, 0.41], [0.202, 1.498, 0.944], [8.026, 5.831, 5.608], [2.977, 6.539, 3.547], [3.054, 9.2, 5.277], [0.333, 4.204, 6.127], [8.435, 8.305, 10.658], [5.337, 6.646, 5.843], [0.915, 0.928, 6.062], [0.099, 8.908, 0.586], [4.169, 7.704, 8.926], [7.136, 5.152, 0.269], [5.587, 2.603, 0.081], [8.398, 6.544, 3.039], [5.34, 4.633, 8.698], [5.459, 9.545, 6.752], [10.765, 0.258, 9.405], [9.124, 9.788, 2.538], [10.744, 7.592, 5.875], [0.177, 2.953, 9.523], [2.441, 4.378, 9.048], [5.73, 5.929, 3.13], [9.662, 4.1, 3.741], [3.087, 2.409, 0.63], [7.048, 7.107, 8.405], [6.317, 0.149, 1.619], [8.742, 0.121, 0.056], [9.836, 5.893, 0.561], [2.933, 8.275, 1.449], [1.565, 6.948, 10.138], [7.92, 8.615, 5.293], [4.176, 3.587, 3.168], [3.837, 0.839, 6.007], [6.48, 1.24, 5.231], [0.828, 9.93, 3.859], [9.079, 1.325, 3.846], [8.92, 2.633, 6.225]], "Sn": [[4.969, 2.444, 6.082], [4.047, 3.477, 9.834], [6.941, 7.089, 4.389], [2.333, 0.322, 4.7]]}}, "run_times": ["melt and quench on the learned potential PET-MAD-S 1.6 (with VASP's single points, to correct its pressure), 6 runs (97 to 102 atoms): 3,072 to 6,098 s each on 16 vCPUs (AMD EPYC, Intel Xeon).", "r²SCAN+rVV10 relaxation in VASP, 6 runs (97 to 102 atoms): 838 to 3,971 s each on 16 vCPUs (AMD EPYC).", "r²SCAN response to a field in VASP, 4 runs (97 to 100 atoms): 1,612 to 4,197 s each on 16 vCPUs (AMD EPYC, Intel Xeon).", "r²SCAN+rVV10 force constants in VASP, 4 runs (97 to 100 atoms): 730 to 1,216 s each on 16 vCPUs (AMD EPYC, Intel Xeon).", "r²SCAN+rVV10 elastic constants in VASP, 6 runs (97 to 102 atoms): 1,388 to 3,388 s each on 16 vCPUs (AMD EPYC, Intel Xeon).", "HSE06 levels in VASP, 4 runs (97 to 100 atoms): 251 to 458 s each on 16 vCPUs (AMD EPYC, Intel Xeon).", "r²SCAN optical spectrum in VASP, 4 runs (97 to 100 atoms): 1,246 to 1,791 s each on 16 vCPUs (AMD EPYC)."]}